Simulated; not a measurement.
{"formula": "Cs2PuBr4Cl2", "space_group": "C2/m", "property": "relaxed structure and formation energy", "method": {"name": "r²SCAN+U (U = 1 eV on Pu)", "program": "dft", "known_error": "On 18 oxides and halides of Np and Pu in our tests, each left out of the fit of its elements' energies, it missed measured formation enthalpies by 0.04 eV per atom on average, but, partly against estimated enthalpies, it put some halides 0.05 to 0.27 too low."}, "notes": ["A learned potential took the relaxation's first steps, and DFT finished it. No distortion of lower symmetry was looked for, except any that an order of spins or orbitals brings, so the crystal may be unstable against one.", "The values with spin–orbit coupling rest on a further run, with no atom moved and the spins started along c. All the others leave it out.", "The hull is built from a list of measured and predicted phases of these elements, in the same method. Most of those were relaxed by a learned potential and then loosely by DFT, which in a few left the potential's cell as it was.", "The energies of the metals with a U, and of O₂, F₂ and Cl₂, each have a shift that is fitted to measured formation enthalpies.", "The density takes Pu's mass number as 244.", "The formation energy is relative to bcc Cs, Pu's fitted energy, solid Br₂ and Cl₂'s fitted energy.", "Our list of phases has no other structure of this formula, so none was compared.", "The moments on plutonium are the spins alone, without the orbital moment, which opposes the spin and is usually as large or larger. The real moments on plutonium, and their order, may be quite different, or they may vanish.", "Plutonium has no stable isotope, so this crystal is radioactive.", "Its gap is called direct or indirect in the zone of the magnetic cell, which is twice as large as the crystal's primitive cell and folds its bands.", "The formation energy isn't corrected for spin–orbit coupling.", "In our tests on NpO₂ and PuO₂, the gap in r²SCAN+U was 0.9 to 1.4 eV too narrow (against the measured gaps in McCleskey et al., J. Appl. Phys. 113, 013515, 2013).", "r²SCAN+U can choose the wrong magnetic order, or give one to a crystal that really has none."], "caution": "Some of these results are doubtful; see the notes after them.", "structure": {"cell": {"a": 13.438, "b": 7.773, "c": 6.321, "beta": 91.11}, "sites": [["Cs", "4i", 0.3306, 0, 0.7418], ["Pu", "2a", 0, 0, 0], ["Br", "8j", 0.0884, 0.2522, 0.7581], ["Cl", "4i", 0.1628, 0, 0.2281]], "relaxed_in": "r²SCAN+U (U = 1 eV on Pu)", "before_relaxation": {"source": "a calculated one from the Alexandria database", "space_group": "C2/m", "cell": {"a": 13.452, "b": 7.925, "c": 6.558, "beta": 92.35}, "sites": [["Cs", "4i", 0.3317, 0, 0.7396], ["Pu", "2a", 0, 0, 0], ["Br", "8j", 0.0868, 0.251, 0.7717], ["Cl", "4i", 0.1584, 0, 0.2379]]}}, "values": {"formation_energy_eV_per_atom": -2.009, "energy_above_hull_meV_per_atom": 8, "band_gap_eV": 1.42, "gap_is_direct": true, "least_direct_gap_eV": 1.42, "density_g_per_cm3": 4.53, "volume_Å3_per_atom": 36.67, "magnetic_order": "antiferromagnetic", "kind_of_order_is_decided_in_this_method": true, "net_moment_μB_per_formula_unit": 0.0, "band_gap_with_spin_orbit_eV": 1.38, "dimensions_of_bonding": 3, "is_polar": false, "nearest_neighbours_Å": {"Pu–Cl": 2.6, "Pu–Br": 2.77, "Cs–Br": 3.8}, "neighbours": {"Cs": "8 Br at 3.80 to 3.96 Å and 4 Cl (1 at 3.85, 2 at 3.89 and 1 at 3.92 Å) [CsBr₈Cl₄ anticuboctahedron]", "Pu": "2 Cl at 2.60 Å and 4 Br at 2.77 Å [PuCl₂Br₄ octahedron, angles 87 to 93°]", "Br": "1 Pu at 2.77 Å and 4 Cs at 3.80 to 3.96 Å", "Cl": "1 Pu at 2.60 Å and 4 Cs (1 at 3.85, 2 at 3.89 and 1 at 3.92 Å)"}, "lowest_mixture_of_other_formulas": [{"formula": "Cs2PuBr6", "space_group": "Fm-3m", "share_of_atoms": 0.667, "formation_energy_eV_per_atom": -1.897, "structure_is_by_analogy": true}, {"formula": "Cs2PuCl6", "space_group": "P-3m1", "share_of_atoms": 0.333, "formation_energy_eV_per_atom": -2.257, "structure_is_from": "the Materials Project"}], "energy_above_that_mixture_meV_per_atom": 8}, "notes_on_the_results": {"notes": ["Occupations of the f shells' natural orbitals, out of 1 for each spin, with U = 1 eV on Pu: Pu, majority 0.99 × 4, 0.21 × 2, 0.09 and minority 0.12, 0.11, 0.09, 0.04 × 2, 0.03, 0.00. These 5f orbitals are found without spin–orbit coupling, which would mix them, so the real states are combinations of them.", "The electrons with a U may settle in several states, and this is the lowest that a search found in this cell."]}, "run_times": {"relaxation_and_ground_state": ["The learned potential PET-OMat, first guess at the structure, which DFT may not use (9 atoms): 8 s on 4 vCPUs (Intel Xeon).", "r²SCAN+U single point, 12 runs (spin-polarised): from 25 s (9 atoms, 24 k-points, light settings) to 3.1 min (9 atoms, 30 k-points) on 4 vCPUs (Intel Xeon), summing to 11 min.", "r²SCAN+U single point, 2 runs (18 atoms, spin-polarised, light settings): 9 s (16 k-points) and 25 s (18 k-points) on 16 vCPUs.", "r²SCAN+U search for the lowest filling of the orbitals, 2 runs (spin-polarised, light settings): 26 s (9 atoms, 9 k-points) and 46 s (18 atoms, 4 k-points) on 4 vCPUs (Intel Xeon).", "r²SCAN+U relaxation, 4 runs (spin-polarised): from 29 s (9 atoms, 120 k-points, 2 steps) to 3.2 min (18 atoms, 72 k-points, 2 steps) on 16 vCPUs, summing to 6.7 min.", "r²SCAN+U single point with band energies, 4 runs (18 atoms, spin-polarised): from 14 s (12 k-points, bands at 14 k-points) to 2.0 min (72 k-points, bands at 62 k-points) on 16 vCPUs, summing to 4.6 min.", "r²SCAN+U+SOC single point with band energies (18 atoms, 12 k-points, bands at 14 k-points): 6.2 min on 16 vCPUs (Intel Xeon).", "Together these used 5.6 vCPU-hours."]}}